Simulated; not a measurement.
{"material": "amorphous Co₅₄Fe₃₁Hf₁₅", "nominal_atomic_percent": {"Co": 54.0, "Fe": 31.0, "Hf": 15.0}, "how_its_cells_were_made": "The learned potential PET-OMat-S 1.0 cooled 4 melts of about 100 atoms (starting temperature 1800 to 2000 K) at 14 to 16 K/ps, with its pressure corrected to DFT's, to 45% of their starting temperature, and then to 300 K in a few ps. VASP, in r²SCAN at one k-point, with collinear spin from a ferromagnetic start, then relaxed each glass's atoms and volume at 0 K. So fast a quench leaves more disorder than a real glass has, and the composition may really crystallise or unmix.", "cell": "Number 1 of 4. One cell's values scatter about the glass's.", "atoms_in_the_cell": {"Co": 54, "Fe": 31, "Hf": 15}, "structure": {"method": "A learned potential's quench, relaxed in r²SCAN by VASP.", "cubic_cell_side_angstrom": 10.823, "positions_angstrom": {"Co": [[8.54, 9.08, 1.31], [3.34, 8.93, 5.37], [1.72, 6.81, 5.04], [4.91, 8.28, 7.48], [1.82, 8.86, 0.45], [1.65, 3.02, 5.81], [5.59, 9.98, 9.1], [0.4, 6.89, 10.29], [10.18, 5.58, 1.15], [5.17, 10.43, 6.52], [9.19, 9.66, 5.89], [6.04, 3.89, 10.2], [1.15, 1.85, 3.52], [8.13, 4.84, 0.32], [8.41, 5.57, 4.67], [4.47, 6.55, 5.99], [3.25, 0.99, 1.93], [10.81, 10.61, 4.03], [0.28, 4.91, 5.59], [7.87, 9.7, 9.72], [4.38, 4.29, 5.08], [10.63, 6.01, 3.5], [6.26, 1.47, 10.04], [4.22, 4.7, 2.84], [1.44, 0.17, 10.29], [10.57, 7.85, 1.56], [9.83, 3.23, 0.65], [5.57, 8.52, 5.14], [3.3, 2.36, 4.15], [4.67, 1.24, 8.18], [7.82, 8.11, 4.71], [6.24, 8.69, 2.94], [6.76, 3.98, 4.01], [0.37, 3.87, 2.5], [6.23, 4.62, 1.78], [7.16, 9.12, 7.03], [0.79, 0.79, 5.95], [0.94, 1.86, 1.04], [6.32, 4.67, 6.29], [7.79, 2.78, 5.96], [8.75, 4.15, 2.63], [6.06, 6.28, 4.19], [7.47, 5.5, 8.86], [2.07, 4.57, 4.0], [1.81, 1.66, 7.89], [9.86, 8.47, 3.65], [10.29, 9.21, 10.45], [2.37, 10.68, 4.02], [1.4, 8.43, 3.34], [10.26, 2.58, 7.02], [0.25, 2.34, 9.6], [3.74, 3.14, 7.16], [9.75, 1.74, 2.65], [6.98, 6.84, 6.6]], "Fe": [[5.53, 2.04, 5.7], [3.73, 6.88, 3.86], [1.14, 4.26, 0.06], [7.62, 1.83, 3.65], [4.01, 5.0, 0.29], [0.6, 10.37, 1.85], [6.99, 10.56, 4.92], [1.06, 3.98, 8.07], [6.32, 8.56, 0.49], [4.72, 0.05, 4.11], [6.07, 3.09, 8.02], [2.77, 7.46, 7.47], [2.61, 5.16, 6.49], [2.66, 3.33, 1.85], [7.46, 2.66, 1.16], [3.2, 0.94, 6.02], [9.78, 3.35, 4.56], [4.08, 10.81, 10.71], [1.12, 8.49, 8.9], [2.24, 5.76, 9.31], [5.04, 6.82, 1.83], [8.62, 10.42, 3.19], [10.06, 5.11, 9.48], [9.29, 1.06, 5.36], [0.58, 6.42, 7.53], [6.21, 6.2, 10.74], [4.88, 2.51, 0.89], [9.88, 7.11, 5.6], [5.31, 2.35, 3.14], [8.63, 7.17, 10.57], [6.63, 7.72, 8.95]], "Hf": [[10.46, 0.09, 8.28], [4.8, 5.49, 8.35], [9.31, 7.95, 8.14], [3.91, 7.81, 10.17], [3.07, 2.6, 9.86], [9.03, 4.91, 7.01], [0.87, 9.02, 6.09], [9.26, 0.64, 0.3], [7.44, 0.69, 7.62], [2.98, 10.15, 8.19], [7.95, 6.72, 2.33], [6.3, 0.15, 1.62], [3.69, 9.15, 2.22], [8.49, 2.93, 9.24], [2.04, 6.3, 1.74]]}}, "density": {"method": "The volume that VASP's r²SCAN gave after the learned potential's quench.", "known_error": "Against 31 measured amorphous metals it was 3% high on average, and its root-mean-square error in a change was 9%.", "g_per_cm3": 9.94}}